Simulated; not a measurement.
{"formula": "V3Ge", "space_group": "Pm-3n", "property": "relaxed structure and ground state", "method": {"name": "LAK", "program": "VASP 6.6.1", "in_general": "The crystal is relaxed with density functional theory in VASP, a plane-wave PAW code, using LAK, a meta-GGA functional, with spin. DFT starts from a learned potential's guess (PET-MAD or PET-OMat) where that lies near the starting structure, and from the starting structure too where the guess goes far. A few collinear magnetic orders are tried wherever a moment survives, and the relaxation keeps the starting symmetry unless such an order lowers it. All this is at 0 K, for perfectly ordered crystals, without zero-point energy, spin–orbit coupling, a Hubbard U or long-range dispersion forces. VASP gives the energies, forces and stresses, and our own optimiser moves the atoms and the cell, with the stress corrected for the finite cutoff."}, "caution": "Some of these results are doubtful; see the notes after them.", "values": {"volume_Å3_per_atom": 14.35, "density_g_per_cm3": 6.52, "formation_energy_eV_per_atom": -0.336, "band_gap_eV": 0.05, "least_direct_gap_eV": 0.18, "magnetic_order": "antiferromagnetic", "net_spin_moment_μB_per_formula_unit": 0.0, "largest_atomic_spin_moment_μB": 1.29}, "structure": {"cell": {"a": 4.86}, "sites": [["V", "6c", 0.25, 0, 0.5], ["Ge", "2a", 0, 0, 0]], "relaxed_in": "LAK", "starting_structure": "a measured one from the Crystallography Open Database", "before_relaxation": {"space_group": "Pm-3n", "cell": {"a": 4.775}, "sites": [["V", "6c", 0.25, 0, 0.5], ["Ge", "2a", 0, 0, 0]]}}, "measured": ["Measured at an unlisted temperature: a = 4.775 Å (Soviet Physics - Solid State (New York) 20, 2090, 1978; COD 1538974). The relaxed volume is 5.4% larger."], "notes_on_the_results": {"notes": ["Relaxed V₃Ge: space group Pm-3n, 8 atoms in the primitive cell, 14.35 Å³ per atom, 6.52 g/cm³", "Neighbours: V has 10 V (2 at 2.43 and 8 at 2.98 Å) and 4 Ge at 2.72 Å. Ge has 12 V at 2.72 Å [icosahedron].", "Formation energy: −0.336 eV per atom, from bcc V (space group Im-3m, antiferromagnetic in LAK, unlike the real metal) and Ge (space group Fd-3m).", "Magnetism: antiferromagnetic, with no net moment. Spins are opposed in all of the V–V pairs at 2.43 Å and in half at 2.98 Å. The spins form alternating (111) layers, 1.4 Å apart. The moments within atomic spheres, whose radii are about 0.4 of each atom's shortest bond and so grow with it, are V ±1.29 μB.", "This is the lowest state found from 11 collinear starts. On the structure relaxed from parallel spins, rougher runs with fewer k-points give the states these energies in meV per V, by the share of V–V pairs that are opposed: 2/3 at 2.40 Å and 2/3 at 2.93 Å (0.7 to 1.0 μB on V), −13.2; this order (all at 2.40 Å and half at 2.93 Å), −6.9; all at 2.40 Å (0.6 μB on only 1/3 of the V), −2.0; parallel (0.1 μB on V), 0. With each relaxed and with the full k-points, this state lies 42 meV per V below parallel spins. The order that is lowest in the list ends 25 meV per V above this one. The list leaves out further states, from +0.3 up.", "This order shifts atoms by up to 0.05 Å, which is averaged out in the structure above.", "Band gap (LAK): 0.05 eV, indirect, from a point near k = (0.17, 0.17, 0.17) to a point near k = (0.49, 0.33, 0.31). The least direct gap is 0.18 eV, at M. Here k is in the reciprocal axes of the conventional cell."]}, "run_times": {"this_calculation": ["VASP, LAK single point, 14 runs: from 1.9 min (8 atoms, 256 k-points, light settings) to 73 min (8 atoms, 196 k-points, spin-polarised) on 4 vCPUs, summing to 3.6 h.", "VASP, LAK single point, 3 runs (16 atoms, spin-polarised): from 11 min (128 k-points, light settings) to 58 min (200 k-points) on 16 vCPUs (AMD EPYC), summing to 86 min.", "The learned potential PET-OMat, finite-difference Hessian to precondition DFT's relaxation, 5 runs: from 8 s to 12 s (both of those: 16 atoms) on 4 vCPUs, summing to 46 s.", "VASP, LAK relaxation, 5 runs (spin-polarised): from 5.6 min (8 atoms, 256 k-points, 3 steps) to 4.0 h (16 atoms, 175 k-points, 6 steps) on 16 vCPUs, summing to 9.5 h.", "VASP, LAK single point with band energies (8 atoms, 196 k-points, bands at 191 k-points, spin-polarised): 14 min on 16 vCPUs (AMD EPYC).", "Together these used 193 vCPU-hours."]}}